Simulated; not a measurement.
{"formula": "AgNbO3", "space_group": "Pbcm", "property": "relaxed structure and ground state", "method": {"name": "MS2", "program": "VASP 6.6.1", "in_general": "The crystal is relaxed with density functional theory in VASP, a plane-wave PAW code, using MS2, a meta-GGA functional, with spin. DFT starts from a learned potential's guess (PET-MAD or PET-OMat) where that lies near the starting structure, and from the starting structure too where the guess goes far. A few collinear magnetic orders are tried wherever a moment survives, and the relaxation keeps the starting symmetry unless such an order lowers it. All this is at 0 K, for perfectly ordered crystals, without zero-point energy, spin–orbit coupling, a Hubbard U or long-range dispersion forces. VASP gives the energies, forces and stresses, and our own optimiser moves the atoms and the cell, with the stress corrected for the finite cutoff. In our tests, runs on one structure settled in states up to 0.17 eV per atom apart, and volumes were up to 8% too small."}, "values": {"volume_Å3_per_atom": 12.17, "density_g_per_cm3": 6.79, "formation_energy_eV_per_atom": -1.879, "band_gap_eV": 1.85, "least_direct_gap_eV": 1.88, "magnetic_order": "none"}, "structure": {"cell": {"a": 5.561, "b": 5.63, "c": 15.541}, "sites": [["Ag", "4c", 0.242, 0.25, 0], ["Ag", "4d", 0.2382, 0.2199, 0.25], ["Nb", "8e", 0.2565, 0.7165, 0.125], ["O", "4c", 0.8119, 0.25, 0], ["O", "4d", 0.308, 0.7721, 0.25], ["O", "8e", 0.0417, 0.0367, 0.6405], ["O", "8e", 0.4595, 0.0402, 0.1094]], "relaxed_in": "MS2", "starting_structure": "a measured one from the Crystallography Open Database", "before_relaxation": {"space_group": "Pbcm", "cell": {"a": 5.546, "b": 5.603, "c": 15.636}, "sites": [["Ag", "4c", 0.2445, 0.25, 0], ["Ag", "4d", 0.2423, 0.2274, 0.25], ["Nb", "8e", 0.2548, 0.7234, 0.125], ["O", "4c", 0.8043, 0.25, 0], ["O", "4d", 0.3022, 0.7664, 0.25], ["O", "8e", 0.0334, 0.0273, 0.6387], ["O", "8e", 0.4662, 0.0364, 0.1113]]}}, "measured": ["Measured at 292 K: a = 5.546 Å, b = 5.603 Å and c = 15.636 Å (Fábry et al., Acta Crystallographica C, 2000; COD 1100916). The relaxed volume is 0.1% larger. In the measured cell, the relaxed fractional coordinates put every atom within 0.08 Å of its measured place."], "notes_on_the_results": {"notes": ["Relaxed AgNbO₃: space group Pbcm, 40 atoms in the primitive cell, 12.17 Å³ per atom, 6.79 g/cm³", "Neighbours: Ag1 has 9 O (3 at 2.39 to 2.40 and 6 at 2.73 to 2.88 Å) [3 more O at 3.14 to 3.17 Å]. Ag2 has 8 O at 2.44 to 2.72 Å [2 more O at 3.05 to 3.13 Å]. Nb has 6 O at 1.88 to 2.18 Å [NbO₆ octahedron, uneven bonds, angles 83 to 99°]. O1 has 2 Nb at 1.99 Å (158° apart) and 3 Ag (1 at 2.39 and 2 at 2.83 Å). O2 has 2 Nb at 1.99 Å (155° apart) and 2 Ag at 2.54 and 2.55 Å. O3 has 2 Nb at 1.88 and 2.18 Å (163° apart) and 3 Ag (1 at 2.44, 1 at 2.72 and 1 at 2.73 Å). O4 has 2 Nb at 1.88 and 2.16 Å (151° apart) and 3 Ag (1 at 2.40, 1 at 2.70 and 1 at 2.88 Å). The shortest Ag–Nb distance is 3.27 Å, Ag–Ag 3.87 Å and Nb–Nb 3.89 Å.", "Formation energy: −1.879 eV per atom, from fcc Ag (space group Fm-3m), bcc Nb (space group Im-3m) and O₂ molecules.", "Magnetism: no moments survive from a start with parallel spins.", "Band gap (MS2): 1.85 eV, indirect, from a point near k = (0.45, 0.15, 0) to a point near k = (0.5, 0.48, 0). The least direct gap is 1.88 eV, at a point near k = (0.5, 0.47, 0). Here k is in the reciprocal axes of the conventional cell."]}, "run_times": {"this_calculation": ["The learned potential PET-MAD, first guess at the structure, which DFT may not use (40 atoms): 9 s on 4 vCPUs (AMD EPYC).", "VASP, MS2 single point (40 atoms, 12 k-points, spin-polarised, light settings): 28 min on 4 vCPUs (AMD EPYC).", "VASP, MS2 single point (40 atoms, 50 k-points): 12 min on 16 vCPUs (AMD EPYC).", "The learned potential PET-OMat, finite-difference Hessian to precondition DFT's relaxation (40 atoms): 12 s on 4 vCPUs (AMD EPYC).", "VASP, MS2 relaxation (40 atoms, 12 k-points, 4 steps): 15 min on 16 vCPUs (AMD EPYC).", "VASP, MS2 single point with band energies (40 atoms, 18 k-points, bands at 119 k-points): 65 min on 16 vCPUs (AMD EPYC).", "Together these used 27 vCPU-hours."]}}